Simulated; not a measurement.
{"formula": "Ag", "space_group": "R-3m", "property": "electric field gradients and quadrupole couplings", "method": {"name": "r²SCAN", "program": "dft", "known_error": "In our tests on 74 crystals, 83 quadrupole couplings of various elements lay typically 10% from the measured ones, and within 25% four times in five, though small ones can be far off."}, "caution": "Some of these results are doubtful; see the notes after them.", "values": {"sites": null}, "structure": {"cell": {"a": 2.897, "c": 21.42}, "sites": [["Ag", "3a", 0, 0, 0], ["Ag", "6c", 0, 0, 0.2223]], "relaxed_in": "r²SCAN", "starting_structure": "a calculated one from the Open Quantum Materials Database"}, "ground_state": {"method": "r²SCAN", "program": "dft", "energy_above_hull_meV_per_atom": 0, "magnetic_order": "none"}, "notes_on_the_results": {"notes": ["The gradients are for atoms at rest. Vzz is the tensor's principal value of largest size, in 10²¹ V/m², and η its asymmetry. A site's number counts its element's sites in the structure's order. None is given as a value, since a gradient at Ag didn't settle.", "The gradient at Ag1 didn't settle, since its Vzz of about −0.11 changes by 0.07 on a coarser mesh of k-points.", "At Ag2, Vzz = −0.037 along c and η = 0. A coarser mesh of k-points changes it by 98%.", "By Löwdin's projections, Ag2's d orbitals hold 9.89 electrons, and dxy + dx²−y² − (dxz + dyz)/2 − dz² is 0.00, with z along the axis of Vzz. These counts move charge from anions to cations, so they compare only between sites with like neighbours, and to about 0.03 electron. A positive imbalance makes Vzz more positive, but uneven p orbitals, which aren't counted, often outweigh it."]}, "run_times": {"this_property": ["r²SCAN single point with electric field gradients (3 atoms, 21,168 k-points): 15 s on 16 vCPUs (AMD EPYC).", "r²SCAN single point with electric field gradients (3 atoms, 9,216 k-points): 17 s on 4 vCPUs (AMD EPYC).", "r²SCAN single point (3 atoms, 5,488 k-points): 22 s on 4 vCPUs (AMD EPYC).", "Together these used 6.6 vCPU-minutes."]}}